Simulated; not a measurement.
{"formula": "YMg2Rh4Sn", "space_group": "R-3m", "property": "Bader charges", "method": {"name": "r²SCAN, with Bader's analysis of the density", "program": "our DFT code", "known_error": "In our tests on over 100 crystals, our DFT code's and VASP's mean charges of an element differed by 0.01 e in the median, and by about 0.3 e at most, in perchlorates, where our DFT code's match a calculation with all the electrons."}, "notes": ["Sites are numbered by element in the order of the structure's list, and are given only where an element's atoms differ by 0.05 e or more.", "A Bader charge is not an oxidation state: in a salt it's usually smaller, and in an alloy it also counts how the atoms share the space.", "Our own script averages the atoms' charges, and gives any maximum of the density on a bond between two like atoms of a non-metal or metalloid to those atoms.", "Electrons between the atoms, as in an electride, count as an atom's unless the density has a maximum there.", "The values leave out spin–orbit coupling."], "structure": {"cell": {"a": 4.528, "c": 22.211}, "sites": [["Y", "3a", 0, 0, 0], ["Mg", "6c", 0, 0, 0.2491], ["Rh", "6c", 0, 0, 0.1286], ["Rh", "6c", 0, 0, 0.38], ["Sn", "3b", 0, 0, 0.5]], "relaxed_in": "r²SCAN", "starting_structure": "a calculated one from the Alexandria database"}, "values": {"mean_charges_e": {"Y": 1.61, "Mg": 1.58, "Rh": -1.32, "Sn": 0.51}, "charges_of_unlike_sites_e": {"Rh1": -1.15, "Rh2": -1.49}, "mean_basin_volumes_Å3": {"Y": 13.3, "Mg": 5.4, "Rh": 22.6, "Sn": 16.8}}, "ground_state": {"method": "r²SCAN", "program": "our DFT code", "energy_above_hull_meV_per_atom": 14, "magnetic_order": "none"}, "run_times": {"this_property": ["Our DFT code, r²SCAN single point with Bader charges (8 atoms, 864 k-points): 22 s on 4 vCPUs (AMD EPYC)."]}}